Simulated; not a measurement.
{"formula": "C16H20Cl2FeMnN6O2", "space_group": "P-1", "property": "magnetocrystalline anisotropy and orbital moments", "method": {"name": "r²SCAN with spin–orbit coupling, in the projected form, by second variation", "program": "dft", "known_error": "On insulators with first-row d³ or high-spin d⁵ ions in our tests, it missed the measured anisotropy by up to 0.35 meV per magnetic atom. On eight of those in the DFT code, second variation missed by up to 0.13 meV, which was half of that crystal's measured value, and gave the wrong sign for one with a tiny anisotropy. r²SCAN has no unique form for spins that can tilt. On 60 random magnets with small cells, in the DFT code but with older PAW data and coarser k-meshes, the spin–orbit part in its multicollinear form, which we trust less, differed from the projected form's by a median of 21%, and had the other sign for 6. In the projected form, second variation came within 10% of self-consistent runs for 56 of the 58 of those that had both."}, "notes": ["These values belong to the calculated collinear order, which may well not be the real one, and another order would have others.", "The anisotropy is for 0 K, and includes the dipolar energy. We haven't tested the orbital moments against measurements.", "The remaining notes are on the crystal's structure and ground state.", "Without a U, the gap in r²SCAN+rVV10 of a compound with moments on an open d shell can be several times too narrow.", "r²SCAN+rVV10 can choose the wrong magnetic order, or give one to a crystal that really has none."], "caution": "Some of these results are doubtful; see the notes after them.", "structure": {"cell": {"a": 5.793, "b": 6.982, "c": 12.224, "alpha": 98.88, "beta": 101.3, "gamma": 103.2}, "sites": [["Mn", "1a", 0, 0, 0], ["Fe", "1f", 0.5, 0, 0.5], ["C", "2i", 0.023, 0.3718, 0.8701], ["C", "2i", 0.2726, 0.1827, 0.478], ["C", "2i", 0.3069, 0.707, 0.4783], ["C", "2i", 0.3445, 0.7952, 0.1594], ["C", "2i", 0.3505, 0.133, 0.3764], ["C", "2i", 0.389, 0.8001, 0.5966], ["C", "2i", 0.4748, 0.3642, 0.6871], ["C", "2i", 0.4837, 0.2808, 0.5682], ["O", "2i", 0.1202, 0.8695, 0.8493], ["N", "2i", 0.0966, 0.5529, 0.2088], ["N", "2i", 0.1226, 0.7792, 0.0971], ["N", "2i", 0.331, 0.6622, 0.2264], ["H", "2i", 0.0127, 0.7343, 0.8148], ["H", "2i", 0.0862, 0.1488, 0.4864], ["H", "2i", 0.1198, 0.6409, 0.4307], ["H", "2i", 0.2173, 0.429, 0.9064], ["H", "2i", 0.2318, 0.0574, 0.294], ["H", "2i", 0.2773, 0.8411, 0.8787], ["H", "2i", 0.2743, 0.8177, 0.6555], ["H", "2i", 0.3026, 0.2895, 0.7044], ["H", "2i", 0.5127, 0.8988, 0.1581], ["H", "2i", 0.5107, 0.4747, 0.2999], ["Cl", "2i", 0.4061, 0.2456, 0.076]], "relaxed_in": "r²SCAN+rVV10", "starting_structure": "a measured one from the Crystallography Open Database"}, "values": {"anisotropy_constant_MJ_per_m3": 0.0088, "anisotropy_energy_meV_per_magnetic_atom": 0.025, "easy_axis": "[−0.79 1 0.07]", "hard_axis": "[1 0.63 0.22]", "direction_is_clear_of_the_known_error": false, "spin_magnetisation_T": 0.13, "orbital_moments_μB": {"spins along [−0.79 1 0.07]": {"Mn": 0.003}, "spins along [−0.20 −0.28 1]": {"Mn": 0.004}}}, "ground_state": {"method": "r²SCAN+rVV10", "program": "dft", "energy_above_hull_meV_per_atom": 219, "magnetic_order": "ferromagnetic", "kind_of_order_is_decided_in_this_method": false}, "notes_on_the_results": {"notes": ["Spin–orbit coupling is added to the collinear state by second variation. In r²SCAN the spin moments within atomic spheres are Mn 4.27, Cl 0.03 μB. Without spin–orbit coupling, and on a rough k-mesh, the gap is about 2.7 eV.", "The easiest direction comes out as [−0.79 1 0.07]. Spins along [−0.20 −0.28 1] cost 0.0252 meV per magnetic atom more, and along [1 0.63 0.22], the hardest, 0.1269. The barrier between the first two is K = 0.0088 MJ/m³. K is less than semilocal functionals usually miss by in an insulator, so which direction is easier isn't settled.", "In meV per magnetic atom, the energy along [−0.20 −0.28 1] less that along [−0.79 1 0.07] is made of +0.0095 from spin–orbit coupling in second variation and +0.0158 from the dipolar fields between the atoms (without a sample's shape). Half the change in each element's spin–orbit energy is Mn +0.0074, Fe +0.0000, C +0.0002, O +0.0012, N −0.0001, H +0.0000, Cl +0.0009. That splits what two elements cause together equally between them, and would add up to the first part if second order were exact.", "Orbital moments are means over a site's atoms, projected on orthogonalised (Löwdin) atomic orbitals, in second variation, and positive where parallel to the atom's spin.", "The anisotropy field 2|K|/M would be 0.174 T and the hardness 0.83, but no field, magnetic hardness or energy product is given as a value, since K's sign isn't settled.", "The dipolar part is summed over the spin density of the run without spin–orbit coupling. It leaves out each atom's field on itself, taking an atom to be all the points that lie nearest to it. With touching spheres as the atoms, it would be +0.0154 meV per magnetic atom, in place of +0.0158.", "In its projected form, r²SCAN sees the spin density only along the direction that is being tested, so a tilt of the spins away from that direction has no exchange field.", "The finest k-mesh has 192 points, with a smearing of 0.05 eV. The directions are compared by their free energies at that smearing. The PAW data and the cutoff, of 594 eV, are the defaults of the DFT code.", "The remaining notes are on the crystal's structure and ground state.", "Its volume ends 6% smaller than in the measured structure from which it began. The calculation leaves out thermal and zero-point expansion.", "The magnetic order is undecided, since the lowest states are too close to rank with confidence."]}, "run_times": {"this_property": ["r²SCAN single point (48 atoms, 24 k-points, spin-polarised): 61 s on 4 vCPUs (Intel Xeon).", "NumPy and SciPy, dipolar sum over the spin density: 77 s on 4 vCPUs (Intel Xeon).", "r²SCAN single point with force-theorem magnetic anisotropy, continued from the converged state, 2 runs (48 atoms, 24 k-points, spin-polarised): 2.9 min and 8.7 min (192-point k-mesh for the non-self-consistent bands) on 4 vCPUs (Intel Xeon).", "Together these used 55 vCPU-minutes."]}}